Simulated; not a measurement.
{"formula": "ZnInGaTe2Se2", "space_group": "P1", "property": "infrared spectrum", "method": {"name": "r²SCAN+rVV10, from the harmonic vibrations at Γ and the Born charges, with the response to a field in r²SCAN", "program": "dft", "known_error": "In our tests of r²SCAN on 200 measured infrared and Raman lines of 41 crystals, half of the frequencies were within 1.6% and nine in ten within 7%, soft ones worst, but no intensity was compared with a measurement."}, "notes": ["By symmetry, the optical modes are 18A, seen in both Raman and infrared spectra.", "Only a few kinds of bond are examined in naming a mode's motion, so it may also stretch others.", "The lines are at their harmonic, transverse frequencies. Stability away from Γ wasn't calculated. Intensities are areas, averaged over directions and for a mole of the formula as it's written. A relative one has the largest as 100. Only the main shares of the kinetic energy are given.", "The values leave out spin–orbit coupling.", "The remaining notes are on the crystal's structure and ground state.", "The gap in r²SCAN+rVV10 is typically 20 to 30% too narrow, by our tests.", "With spin–orbit coupling a gap in r²SCAN+rVV10 is usually too narrow, so it needn't be nearer the real one than the gap without."], "structure": {"cell": {"a": 5.882, "b": 5.954, "c": 7.055, "alpha": 113.91, "beta": 114.61, "gamma": 89.97}, "sites": [["Zn", "1a", 0, 0, 0], ["In", "1a", 0.5017, 0.4669, 0.0059], ["Ga", "1a", 0.7282, 0.2311, 0.5031], ["Te", "1a", 0.1091, 0.6143, 0.7198], ["Te", "1a", 0.9141, 0.8721, 0.2844], ["Se", "1a", 0.364, 0.3589, 0.2714], ["Se", "1a", 0.6174, 0.0844, 0.7354]], "relaxed_in": "r²SCAN+rVV10", "starting_structure": "a calculated one from the Open Quantum Materials Database"}, "values": {"infrared_active_lines": 18, "strongest_line_cm-1": 195, "its_intensity_km_per_mol": 250, "total_intensity_km_per_mol": 1201, "highest_polar_longitudinal_frequency_cm-1": 248, "lines": [{"frequency_cm-1": 63, "symmetry": "A", "relative_intensity": 3, "raman_active": true, "kinetic_energy": "Te 46%, In 20%, Se 19%"}, {"frequency_cm-1": 64, "symmetry": "A", "relative_intensity": 4, "raman_active": true, "kinetic_energy": "Te 36%, Se 26%, In 22%"}, {"frequency_cm-1": 71, "symmetry": "A", "relative_intensity": 2, "raman_active": true, "kinetic_energy": "In 33%, Te 26%, Zn 25%"}, {"frequency_cm-1": 81, "symmetry": "A", "relative_intensity": 0, "raman_active": true, "kinetic_energy": "Te 26%, Se 23%, Zn 23%"}, {"frequency_cm-1": 82, "symmetry": "A", "relative_intensity": 0, "raman_active": true, "kinetic_energy": "Te 35%, Zn 22%, Se 17%"}, {"frequency_cm-1": 106, "symmetry": "A", "relative_intensity": 10, "raman_active": true, "kinetic_energy": "Se 45%, Ga 28%, Te 25%"}, {"frequency_cm-1": 119, "symmetry": "A", "relative_intensity": 0, "raman_active": true, "kinetic_energy": "Se 55%, Te 43%"}, {"frequency_cm-1": 151, "symmetry": "A", "relative_intensity": 8, "raman_active": true, "kinetic_energy": "Te 63%, Se 24%"}, {"frequency_cm-1": 162, "symmetry": "A", "relative_intensity": 0, "raman_active": true, "kinetic_energy": "Te 57%, Se 21%"}, {"frequency_cm-1": 172, "symmetry": "A", "relative_intensity": 22, "raman_active": true, "kinetic_energy": "Zn 50%, Te 27%"}, {"frequency_cm-1": 178, "symmetry": "A", "relative_intensity": 64, "raman_active": true, "kinetic_energy": "Te 47%, In 35%"}, {"frequency_cm-1": 182, "symmetry": "A", "relative_intensity": 16, "raman_active": true, "kinetic_energy": "Se 45%, Zn 37%", "motion": "stretches Zn–Se"}, {"frequency_cm-1": 191, "symmetry": "A", "relative_intensity": 57, "raman_active": true, "kinetic_energy": "Ga 47%, Te 23%, Se 19%"}, {"frequency_cm-1": 195, "symmetry": "A", "relative_intensity": 100, "raman_active": true, "kinetic_energy": "Se 57%, In 24%"}, {"frequency_cm-1": 201, "symmetry": "A", "relative_intensity": 40, "raman_active": true, "kinetic_energy": "Zn 37%, In 26%, Se 23%"}, {"frequency_cm-1": 214, "symmetry": "A", "relative_intensity": 27, "raman_active": true, "kinetic_energy": "Se 60%, Zn 19%", "motion": "stretches Zn–Se"}, {"frequency_cm-1": 227, "symmetry": "A", "relative_intensity": 57, "raman_active": true, "kinetic_energy": "Ga 61%, Se 32%", "motion": "stretches Ga–Se"}, {"frequency_cm-1": 232, "symmetry": "A", "relative_intensity": 68, "raman_active": true, "kinetic_energy": "Ga 59%, Se 38%", "motion": "stretches Ga–Se"}]}, "ground_state": {"method": "r²SCAN+rVV10", "program": "dft", "energy_above_hull_meV_per_atom": 28, "magnetic_order": "none"}, "notes_on_the_results": {"notes": ["The Born charges, as means over directions and each element's atoms, are 2.10 for Zn, 2.81 for In, 2.59 for Ga, −1.59 for Te and −2.16 for Se. A line's dipole needn't follow from the mean Born charges, since their principal values run from −2.11 to −0.69 for Te and from −2.79 to −1.17 for Se."]}, "run_times": {"this_property": ["r²SCAN+rVV10 finite-difference Γ-point phonons with their ground state (7 atoms, 96 k-points): 3.7 min on 16 vCPUs (Intel Xeon).", "r²SCAN DFPT permittivity and Born charges with their ground state (7 atoms, 96 k-points, 294-point k-mesh for the density and further k-points of its own for the field's response): 3.3 min on 16 vCPUs (Intel Xeon).", "Together these used 1.9 vCPU-hours."]}}